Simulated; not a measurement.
{"formula": "BaSb2O4", "space_group": "C2/m", "property": "electric field gradients and quadrupole couplings", "method": {"name": "r²SCAN+rVV10", "program": "dft", "known_error": "In our tests on 74 crystals, 83 quadrupole couplings of various elements lay typically 10% from the measured ones, and within 25% four times in five, though small ones can be far off."}, "notes": ["The gradients are for atoms at rest. Vzz is the tensor's principal value of largest size. A coupling is the size of eQVzz/h, for the isotope's tabulated quadrupole moment Q (Stone, IAEA, INDC(NDS)-0833, 2021). A site's number counts its element's sites in the structure's order.", "Spin–orbit coupling is left out, which can move the gradients at and beside Sb. In our tests it moved some heavy elements' by next to nothing, and Bi's in Bi₂Se₃ by over half.", "The remaining notes are on the crystal's structure and ground state.", "The gap in r²SCAN+rVV10 is typically 20 to 30% too narrow, by our tests."], "values": {"sites": {"Ba": {"Vzz_1e21_V_per_m2": -5.44, "asymmetry": 0.8, "isotope": "137Ba", "quadrupole_coupling_size_MHz": 31.0, "highest_NQR_line_MHz": 17.1}, "Sb1": {"Vzz_1e21_V_per_m2": -42.4, "asymmetry": 0.59, "Vzz_axis": "at 38° to its shortest bond (to O)", "isotope": "121Sb", "quadrupole_coupling_size_MHz": 556, "highest_NQR_line_MHz": 158}, "Sb2": {"Vzz_1e21_V_per_m2": -42.8, "asymmetry": 0.49, "Vzz_axis": "at 37° to its shortest bond (to O)", "isotope": "121Sb", "quadrupole_coupling_size_MHz": 562, "highest_NQR_line_MHz": 162}, "O1": {"Vzz_1e21_V_per_m2": -7.42, "asymmetry": 0.41, "isotope": "17O", "quadrupole_coupling_size_MHz": 4.59, "highest_NQR_line_MHz": 1.34}, "O2": {"Vzz_1e21_V_per_m2": 7.94, "asymmetry": 0.15, "isotope": "17O", "quadrupole_coupling_size_MHz": 4.91, "highest_NQR_line_MHz": 1.47}, "O3": {"Vzz_1e21_V_per_m2": 8.13, "asymmetry": 0.16, "isotope": "17O", "quadrupole_coupling_size_MHz": 5.03, "highest_NQR_line_MHz": 1.5}, "O4": {"Vzz_1e21_V_per_m2": -7.17, "asymmetry": 0.39, "isotope": "17O", "quadrupole_coupling_size_MHz": 4.44, "highest_NQR_line_MHz": 1.29}}}, "structure": {"cell": {"a": 19.616, "b": 4.231, "c": 7, "beta": 95.86}, "sites": [["Ba", "4i", 0.2485, 0, 0.2486], ["Sb", "4i", 0.0901, 0, 0.7978], ["Sb", "4i", 0.4104, 0, 0.5788], ["O", "4i", 0.0959, 0, 0.5105], ["O", "4i", 0.185, 0, 0.8947], ["O", "4i", 0.3153, 0, 0.6173], ["O", "4i", 0.398, 0, 0.2879]], "relaxed_in": "r²SCAN+rVV10", "starting_structure": "a guess, made by putting other elements into another crystal's structure, and relaxing or resizing it with learned potentials"}, "ground_state": {"method": "r²SCAN+rVV10", "program": "dft", "energy_above_hull_meV_per_atom": 7, "magnetic_order": "none"}, "notes_on_the_results": {"notes": ["By Löwdin's projections, Sb1's p orbital along the axis of Vzz holds 0.92 electrons, and the two across it 0.54 each on average; Sb2's p orbital along the axis of Vzz holds 0.92 electrons, and the two across it 0.55 each on average. These counts move charge from anions to cations, so they compare only between sites with like neighbours, and to about 0.03 electron. In our tests such counts followed large changes of a gradient, but not always those of about 10%."]}, "run_times": {"this_property": ["r²SCAN+rVV10 single point with electric field gradients (14 atoms, 144 k-points): 14 s on 16 vCPUs (AMD EPYC).", "r²SCAN+rVV10 single point (14 atoms, 144 k-points): 13 s on 16 vCPUs (AMD EPYC).", "Together these used 7.2 vCPU-minutes."]}}